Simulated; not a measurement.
{"formula": "PbFeO(BO3)", "space_group": "Pnma", "property": "the elastic constants, and the bulk, shear and Young's moduli", "method": {"name": "small strains, starting from the crystal as relaxed in revPBE", "program": "our DFT code", "run_in": "revPBE", "as_run": ["Our DFT code strained the relaxed crystal, in revPBE."], "by_quantity": ["bulk modulus: revPBE, Hill's mean"], "in_general": "The cell is strained slightly along each independent direction, its atoms are relaxed, and the elastic constants are read from the stresses, in the ground state's own method and magnetic order. The moduli are Hill's means for a dense polycrystal at 0 K. They say how a perfect crystal gives at first, and nothing of when it yields or breaks. Our DFT code, VASP or ABINIT gives the forces and stresses, and our own scripts fit the constants to them. Outside our DFT code they also relax the atoms, and they correct VASP's stress for its cutoff."}, "notes": ["Our DFT code strained the relaxed crystal, in revPBE."], "caution": "Some of these results are doubtful; see the notes after them.", "structure": {"cell": {"a": 7.554, "b": 6.075, "c": 8.446}, "sites": [["Pb", "4c", 0.0983, 0.25, 0.3532], ["Fe", "4a", 0, 0, 0], ["B", "4c", 0.2752, 0.25, 0.7613], ["O", "4c", 0.1768, 0.25, 0.8996], ["O", "4c", 0.4123, 0.25, 0.3846], ["O", "8d", 0.1733, 0.5517, 0.1903]], "relaxed_in": "revPBE", "starting_structure": "a measured one from the Crystallography Open Database"}, "values": {"bulk_modulus_in_GPa": 42, "shear_modulus_in_GPa": 24, "Young's_modulus_in_GPa": 61}, "notes_on_the_results": {"notes": ["Elastic constants in GPa (atoms relaxed under strains of about 1%, x along a and y in the plane of a and b): C₁₁ = 32.1, C₁₂ = 27.0, C₁₃ = 40.7, C₂₂ = 148, C₂₃ = 52.3, C₃₃ = 77.9, C₄₄ = 48.4, C₅₅ = 40.5, C₆₆ = 32.2.", "A polycrystal, by Hill's mean: bulk modulus 42.0 GPa, shear modulus 24.1 GPa, Young's modulus 60.7 GPa, Poisson's ratio 0.26. The crystal is so anisotropic that the mean is only a rough guide, since Reuss's and Voigt's bounds put the bulk modulus between 28.7 and 55.3 GPa and the shear modulus between 14.8 and 33.4 GPa."]}, "run_times": {"this_calculation": ["Our DFT code, revPBE relaxation in a fixed cell for the elastic constants, 7 runs (28 atoms, 144 k-points, spin-polarised): from 80 s to 4.8 min (both of those: 5 steps) on 16 vCPUs, summing to 17 min.", "Our DFT code, revPBE single point for the elastic constants (28 atoms, 144 k-points, spin-polarised): 18 s on 16 vCPUs (AMD EPYC).", "Together these used 4.6 vCPU-hours."]}}